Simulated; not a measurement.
{"property": "hyperfine couplings of a paramagnetic defect, as ESR and ENDOR would see them", "host": "rutile GeO₂", "formula": "GeO2", "defect": "a vacancy of Ge", "symbol": "v_Ge", "charge": -2, "spin_S": "1", "method": "Every coupling is calculated by DFT, and not measured, in the plane-wave PAW program VASP 6.6.1 (a patched build), with the tensors as in Szász, Hornos, Marsman and Gali (Phys. Rev. B 88, 075202). Each is under its method's name: the screened hybrid HSE06; DD-PBE0, an unscreened hybrid with a share of 1/ε∞ = 0.249 of exact exchange (with ε∞ from r²SCAN in our DFT code); the meta-GGA r²SCAN; or the GGA PBEsol. With less exact exchange a trapped carrier tends to spread further. The cell has 144 sites, on r²SCAN's lattice from our DFT code, with the Γ point alone, a cutoff of 400 eV and the PAW files Ge_d_GW and O. The starting structure and the spin came from an earlier search over sites, shapes and spins, in r²SCAN and HSE06 in our DFT code. HSE06 relaxed it at that spin, aiming at forces under 0.05 eV/Å. Each method was then made self-consistent at that one structure and spin, from HSE06's orbitals. The contact term includes VASP's perturbative term for the core's polarisation at O, which VASP finds with a GGA's potential in every method. It leaves out the frozen core's polarisation at Ge. No zero-field splitting is given, since this method can't give one for spins on heavier atoms or on separate anions. The calculation is scalar-relativistic, with no spin–orbit coupling, and so has no g shift and no orbital term. It has no vibrations either. Nuclear spins, moments and abundances are from EasySpin's table, after Stone (IAEA INDC(NDS)-0658 and 0650).", "lab_check": "For nuclei other than transition-metal guests' own, the method passed its check against 73 measured couplings of 45 centres: HSE06's median error in a coupling's size was 7%, with 65 within 30%. DD-PBE0's was 7%, r²SCAN's 10% and PBEsol's 19%. HSE06's median error in 16 measured quadrupole couplings' sizes was 8%, and 58 of 71 centres had the point group of their source's model. Signs weren't checked, and many of the measured values were read from abstracts or from others' tables. Another 8 measured centres have no finished calculation.", "known_error": "In tests in HSE06 on a few centres, the largest coupling of the atom with the most spin changed by up to 7% in a cell twice as large (5 centres, in SiC, AlN, Si₃N₄ and HfO₂), by up to 3% with a higher cutoff and finer grids (9 centres), and by under 1% when relaxed further (10). In the first two of those tests, weaker couplings changed by up to 11% and 6%. All of those were at the Γ point. For five more centres in smaller cells of InGaZnO₄, In₂O₃ and ZnO, three of them at a mean-value point, the higher cutoff and finer grids changed none by over 4%. In narrower gaps the spin reaches further, and the errors are larger: for Se⁺ in Si, in PBEsol, 512 sites on a mesh changed the nearest Si's coupling by about 20%, and a weaker one by over a factor of two. Each PAW file was tested on a few small radicals or free ions, against all-electron X2C in PySCF in the same functional, with the coupling's operator by our own code. Each isotope below has VASP's error in a for the worst test with s-like spin, and for the worst with pure p or d spin, whose a comes from polarisation alone, where there was such a test. Those errors are percentages of the all-electron HSE06 value, and a positive one lies on the side away from zero. With p or d spin, much of r²SCAN's and PBEsol's difference from HSE06 in a is this error in the core's treatment, so b and the atoms' spins compare the functionals more fairly. The field gradients weren't tested in that way. Quadrupole couplings of B, Zn, Ga, Ge and In may be somewhat off. Searching 61 defects again, with three times the random moves, found a lower state at 7 of their 183 stable charges (4%).", "definitions": "Couplings are for H = S·A·I, with the state's whole spin S, and include the sign of the isotope's magnetic moment. The isotropic part a is the contact term. The axial part b is half of the dipolar principal value of largest size, so an axial tensor has a + 2b along its axis and a − b across it. At g = 2, 28.0 MHz splits a line by 1 mT. Vzz is the electric field gradient's principal value of largest size, and η is |Vxx − Vyy|/|Vzz|. In the methods other than HSE06, b and Vzz are from the principal values whose axes lie nearest to HSE06's. An atom's spin is the net spin, in electrons, of all the space that is nearer to it than to any other atom, so a vacancy's is shared among its neighbours. The parts by angular momentum are those within its PAW sphere, which misses much of a diffuse orbital and can take in some of a neighbour's. Places are in Å from the defect's middle. They and the axes are in the Cartesian frame of the primitive cell below. A small v is a vacancy.", "structure_in_HSE06": {"in_words": "A 6-fold site of Ge is empty.", "atoms_as_element_x_y_z_spin": ["O 0.92 0.89 -1.51 0.01", "O -0.92 -0.89 1.51 0.01", "O 1.39 -1.43 -0.02 0.02", "O -1.39 1.43 0.02 0.02", "O 1.01 0.82 1.55 0.88", "O -1.01 -0.82 -1.55 0.88"]}, "spin_on_all_atoms_by_element": {"HSE06": {"Ge": -0.04, "O": 2.04}, "DD-PBE0": {"Ge": -0.04, "O": 2.04}, "r²SCAN": {"Ge": -0.04, "O": 2.04}, "PBEsol": {"Ge": -0.04, "O": 2.04}}, "isotopes": {"¹⁷O": {"I": "5/2", "γ/2π_MHz/T": -5.774, "Q_barn": -0.0256, "natural_abundance_percent": 0.038, "tests_on_radicals": {"with s-like spin": {"all_electron_a_in_HSE06_MHz": -275, "VASP's_error_percent": {"HSE06": 3, "r²SCAN": 15, "PBEsol": 6}}, "with pure p spin": {"all_electron_a_in_HSE06_MHz": -58.8, "VASP's_error_percent": {"HSE06": 5, "r²SCAN": 69, "PBEsol": 19}}, "VASP's_error_in_b_in_HSE06_percent": 2}}, "⁷³Ge": {"I": "9/2", "γ/2π_MHz/T": -1.49, "Q_barn": -0.19, "natural_abundance_percent": 7.73, "tests_on_radicals": {"with s-like spin": {"all_electron_a_in_HSE06_MHz": -209, "VASP's_error_percent": {"HSE06": -3, "r²SCAN": -4, "PBEsol": 0}}, "with pure p spin": {"all_electron_a_in_HSE06_MHz": -60.2, "VASP's_error_percent": {"HSE06": -12, "r²SCAN": -18, "PBEsol": 1}}, "VASP's_error_in_b_in_HSE06_percent": -1}}}, "about_the_shells": "No symmetry was imposed on the runs. The approximate point group has those of the crystal's operations that keep the nearby atoms within 0.07 Å (0.2 Å in a flexible network, if its bonds match), and the main spins and their couplings within 15%, in HSE06 or on a mesh if one was run. Spins and tensors are averaged over it, since the supercell and its k-point often have less symmetry than the defect. Where they split like nuclei by more than that, the group found is too low. A shell is the nuclei of one element that lie about as far from the defect's middle and whose principal values match within about 5% of the largest, by symmetry or by chance. Its values are their mean, and its place, neighbours and axis are those of one of them. Only the defect's own atoms, those with the most spin and the most strongly coupled are given, and none that lies nearly as close to the defect's image in the next cell. The values are for one frozen structure, whose spin can be gathered on fewer atoms than ESR finds. A real centre that hops or tunnels between like distortions shows their average, and one on another of the host's sites may differ.", "approximate_point_group": "Ci", "shells": [{"nucleus": "¹⁷O", "count": 2, "role": "the one with the most spin in HSE06", "place_Å": "1.01 0.82 1.55", "neighbours": "2 Ge at 1.90 Å", "spin_on_each_atom": {"HSE06": 0.88, "DD-PBE0": 0.88, "r²SCAN": 0.8, "PBEsol": 0.613}, "spin_in_its_sphere_in_HSE06": {"s": 0.014, "p": 0.71}, "isotropic_a_MHz": {"HSE06": -28.1, "DD-PBE0": -28.0, "r²SCAN": -51.0, "PBEsol": -11.8}, "core's_part_of_a_in_HSE06_MHz": 56.4, "axial_b_MHz": {"HSE06": -66.4, "DD-PBE0": -66.5, "r²SCAN": -61.1, "PBEsol": -45.7}, "principal_values_in_HSE06_MHz": [-161, 39.3, 37.4], "axis_of_b_in_HSE06": "0.74 -0.32 0.59", "quadrupole_coupling_eQVzz/h_MHz": {"HSE06": -13.3, "DD-PBE0": -13.4, "r²SCAN": -11.6, "PBEsol": -7.02}, "η_in_HSE06": 0.91}, {"nucleus": "¹⁷O", "count": 2, "place_Å": "3.05 1.34 2.86", "from_the_nearest_atom_with_the_most_spin_Å": 2.48, "neighbours": "3 Ge at 1.88 to 1.93 Å", "spin_on_each_atom": {"HSE06": 0.067, "DD-PBE0": 0.067, "r²SCAN": 0.084, "PBEsol": 0.092}, "spin_in_its_sphere_in_HSE06": {"s": 0.002, "p": 0.06}, "isotropic_a_MHz": {"HSE06": -7.61, "DD-PBE0": -7.62, "r²SCAN": -8.95, "PBEsol": -4.58}, "core's_part_of_a_in_HSE06_MHz": 5.08, "axial_b_MHz": {"HSE06": -6.35, "DD-PBE0": -6.34, "r²SCAN": -7.69, "PBEsol": -7.78}, "principal_values_in_HSE06_MHz": [-20.3, -1.42, -1.1], "axis_of_b_in_HSE06": "0.79 0.38 0.48", "quadrupole_coupling_eQVzz/h_MHz": {"HSE06": 7.12, "DD-PBE0": 7.11, "r²SCAN": 6.63, "PBEsol": 6.36}, "η_in_HSE06": 0.08}, {"nucleus": "¹⁷O", "count": 2, "place_Å": "1.36 -1.34 2.86", "from_the_nearest_atom_with_the_most_spin_Å": 2.55, "neighbours": "3 Ge at 1.86 to 1.93 Å", "spin_on_each_atom": {"HSE06": 0.022, "DD-PBE0": 0.022, "r²SCAN": 0.03, "PBEsol": 0.04}, "spin_in_its_sphere_in_HSE06": {"s": 0.001, "p": 0.021}, "isotropic_a_MHz": {"HSE06": -2.59, "DD-PBE0": -2.57, "r²SCAN": -2.61, "PBEsol": -1.35}, "core's_part_of_a_in_HSE06_MHz": 1.7, "axial_b_MHz": {"HSE06": -2.23, "DD-PBE0": -2.22, "r²SCAN": -2.72, "PBEsol": -3.02}, "principal_values_in_HSE06_MHz": [-7.05, -0.57, -0.14], "axis_of_b_in_HSE06": "0.11 0.94 -0.33", "quadrupole_coupling_eQVzz/h_MHz": {"HSE06": 7.6, "DD-PBE0": 7.59, "r²SCAN": 7.27, "PBEsol": 7.02}, "η_in_HSE06": 0.09}, {"nucleus": "¹⁷O", "count": 2, "place_Å": "-1.39 1.43 0.02", "from_the_nearest_atom_with_the_most_spin_Å": 2.77, "neighbours": "2 Ge at 1.77 to 1.78 Å", "spin_on_each_atom": {"HSE06": 0.018, "DD-PBE0": 0.018, "r²SCAN": 0.037, "PBEsol": 0.076}, "spin_in_its_sphere_in_HSE06": {"s": 0.001, "p": 0.017}, "isotropic_a_MHz": {"HSE06": -3.59, "DD-PBE0": -3.59, "r²SCAN": -5.26, "PBEsol": -5.21}, "core's_part_of_a_in_HSE06_MHz": 1.3, "axial_b_MHz": {"HSE06": -1.65, "DD-PBE0": -1.64, "r²SCAN": -3.04, "PBEsol": -4.92}, "principal_values_in_HSE06_MHz": [-6.9, -2.21, -1.65], "axis_of_b_in_HSE06": "0.96 -0.07 0.28", "quadrupole_coupling_eQVzz/h_MHz": {"HSE06": -6.88, "DD-PBE0": -6.89, "r²SCAN": -6.51, "PBEsol": -5.93}, "η_in_HSE06": 0.94}, {"nucleus": "⁷³Ge", "count": 2, "place_Å": "2.24 2.27 1.42", "from_the_nearest_atom_with_the_most_spin_Å": 1.9, "neighbours": "6 O at 1.85 to 1.90 Å", "spin_on_each_atom": {"HSE06": -0.008, "DD-PBE0": -0.008, "r²SCAN": -0.009, "PBEsol": -0.007}, "spin_in_its_sphere_in_HSE06": {"s": -0.004, "p": -0.008, "d": -0.001}, "isotropic_a_MHz": {"HSE06": 5.86, "DD-PBE0": 5.81, "r²SCAN": 5.74, "PBEsol": 5.6}, "axial_b_MHz": {"HSE06": -0.12, "DD-PBE0": -0.12, "r²SCAN": -0.13, "PBEsol": -0.08}, "principal_values_in_HSE06_MHz": [6.08, 5.87, 5.63], "quadrupole_coupling_eQVzz/h_MHz": {"HSE06": 14.1, "DD-PBE0": 14.1, "r²SCAN": 12.1, "PBEsol": 10.5}, "η_in_HSE06": 0.29}, {"nucleus": "⁷³Ge", "count": 2, "place_Å": "-0.09 -0.08 2.81", "from_the_nearest_atom_with_the_most_spin_Å": 1.9, "neighbours": "6 O at 1.74 to 1.96 Å", "spin_on_each_atom": {"HSE06": -0.007, "DD-PBE0": -0.007, "r²SCAN": -0.008, "PBEsol": -0.006}, "spin_in_its_sphere_in_HSE06": {"s": -0.004, "p": -0.008, "d": -0.001}, "isotropic_a_MHz": {"HSE06": 5.47, "DD-PBE0": 5.41, "r²SCAN": 5.79, "PBEsol": 6.04}, "axial_b_MHz": {"HSE06": 0.14, "DD-PBE0": 0.14, "r²SCAN": 0.15, "PBEsol": 0.11}, "principal_values_in_HSE06_MHz": [5.75, 5.39, 5.27], "axis_of_b_in_HSE06": "0.63 0.65 -0.43", "quadrupole_coupling_eQVzz/h_MHz": {"HSE06": 35.8, "DD-PBE0": 35.8, "r²SCAN": 32.5, "PBEsol": 29.4}, "η_in_HSE06": 0.3}, {"nucleus": "⁷³Ge", "count": 2, "place_Å": "-2.17 -2.18 -4.29", "from_the_nearest_atom_with_the_most_spin_Å": 3.27, "neighbours": "6 O at 1.87 to 1.94 Å", "spin_on_each_atom": {"HSE06": -0.001, "DD-PBE0": -0.001, "r²SCAN": -0.001, "PBEsol": -0.001}, "spin_in_its_sphere_in_HSE06": {"p": -0.001}, "isotropic_a_MHz": {"HSE06": 0.68, "DD-PBE0": 0.68, "r²SCAN": 0.9, "PBEsol": 0.86}, "axial_b_MHz": {"HSE06": -0.04, "DD-PBE0": -0.04, "r²SCAN": -0.04, "PBEsol": -0.03}, "principal_values_in_HSE06_MHz": [0.73, 0.71, 0.6], "quadrupole_coupling_eQVzz/h_MHz": {"HSE06": 17.6, "DD-PBE0": 17.6, "r²SCAN": 16.3, "PBEsol": 15.9}, "η_in_HSE06": 0.76}, {"nucleus": "⁷³Ge", "count": 2, "place_Å": "2.20 -2.19 -1.40", "from_the_nearest_atom_with_the_most_spin_Å": 3.5, "neighbours": "6 O at 1.77 to 1.95 Å", "spin_on_each_atom": {"HSE06": -0.001, "DD-PBE0": -0.001, "r²SCAN": -0.001, "PBEsol": -0.001}, "isotropic_a_MHz": {"HSE06": 0.62, "DD-PBE0": 0.62, "r²SCAN": 1.08, "PBEsol": 1.41}, "axial_b_MHz": {"HSE06": -0.03, "DD-PBE0": -0.03, "r²SCAN": -0.03, "PBEsol": -0.02}, "principal_values_in_HSE06_MHz": [0.67, 0.63, 0.56], "quadrupole_coupling_eQVzz/h_MHz": {"HSE06": 47.8, "DD-PBE0": 47.8, "r²SCAN": 44.7, "PBEsol": 42.7}, "η_in_HSE06": 0.48}], "agreement_between_methods": {"about": "Each is against HSE06. The overlap is 1 − Σ|s − s′|/Σ(|s| + |s′|) over all atoms, and is 1 where their spins are the same. The counts and the mean are over the shells above that have a principal value of 5 MHz or more in HSE06, and the mean is of the changes' sizes, in the principal value whose axis lies nearest to that of HSE06's largest. DD-PBE0 has nearly HSE06's share of exact exchange in this host, so their agreement is little test.", "DD-PBE0": {"overlap_of_the_atoms'_spins": 1.0, "shells_with_the_same_sign_of_a": "6 of 6", "same_strongest_shell": true, "mean_change_in_the_largest_principal_value_percent": 1}, "r²SCAN": {"overlap_of_the_atoms'_spins": 0.92, "shells_with_the_same_sign_of_a": "6 of 6", "same_strongest_shell": true, "mean_change_in_the_largest_principal_value_percent": 19}, "PBEsol": {"overlap_of_the_atoms'_spins": 0.74, "shells_with_the_same_sign_of_a": "6 of 6", "same_strongest_shell": true, "mean_change_in_the_largest_principal_value_percent": 29}}, "host_crystal": {"space_group": "P4_2/mnm", "primitive_cell_Å": ["0.0000 0.0000 2.8701", "4.4116 0.0000 0.0000", "0.0000 4.4116 0.0000"], "supercell_matrix": [[3, 0, 2], [-3, 2, 0], [-3, 0, 2]], "nearest_image_Å": 12.3}, "run_times": ["a rough start in PBEsol or PBEsol+U, an HSE06 relaxation, and the couplings in HSE06 and then in the three other methods, in VASP (143 atoms): 9,842 s on 16 vCPUs (AMD EPYC)."]}